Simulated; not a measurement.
{"formula": "AgBiOSe", "space_group": "Pca2_1", "property": "spin–orbit splittings at the band edges", "method": {"name": "r²SCAN with spin–orbit coupling", "program": "dft", "known_error": "In our tests on 11 semiconductors with no atom heavier than tellurium, r²SCAN's split-off energies were typically 5% under the measured ones (in Carrier and Wei, arXiv:cond-mat/0403409), while its gaps are usually too narrow, and its spin splittings have had only one test against measurement (Sakano et al., arXiv:1205.3005)."}, "notes": ["The bands, and so the gap, were made self-consistent with spin–orbit coupling, with no atom moved.", "Coordinates of k are in the reciprocal axes of the conventional cell.", "The remaining notes are on the crystal's structure and ground state.", "r²SCAN puts Cu's and Ag's filled d levels too high, so such a compound's gap is typically 0.6 to 1.1 eV too narrow, and can close.", "With spin–orbit coupling a gap in r²SCAN is usually too narrow, so it needn't be nearer the real one than the gap without."], "values": {"r²SCAN_gap_without_the_coupling_eV": 1.04, "r²SCAN_gap_with_the_coupling_eV": 0.78, "valence_top_at": "near k = (0.39, 0, 0)", "conduction_bottom_at": "zone-boundary point k = (0, 0.5, 0)", "valence_spin_splitting_meV": 54, "conduction_spin_splitting_meV": 0, "conduction_spin_splitting_coefficient_α_eV_Å": 0.15}, "measured": ["Measured on AgBiSeO (P4/nmm): band gap 0.95 eV (powder, diffuse reflectance).", "Measured on BiAgOSe (P4/nmm): band gap 0.96 eV (powder, optical characterization)."], "structure": {"cell": {"a": 5.642, "b": 9.696, "c": 5.618}, "sites": [["Ag", "4a", 0.1831, 0.0144, 0], ["Bi", "4a", 0.0019, 0.3726, 0.2218], ["O", "4a", 0.2487, 0.5001, 0.9624], ["Se", "4a", 0.0004, 0.7953, 0.205]], "relaxed_in": "r²SCAN", "starting_structure": "a calculated one from the Open Quantum Materials Database"}, "ground_state": {"method": "r²SCAN", "program": "dft", "energy_above_hull_meV_per_atom": 0, "magnetic_order": "none"}, "notes_on_the_results": {"notes": ["Without the coupling, neither edge is a threefold level that lies clear of the other bands, so no split-off energy is given.", "Spins at the valence edge: the band's two branches lie 54 meV apart. The edge lies 0.128 Å⁻¹ from the zone-boundary point k = (0.5, 0, 0), where time reversal makes them meet, and 279 meV higher than the band there. That is more than the splitting, so the edge has been moved by something else, and no linear coefficient describes it.", "Spins at the conduction edge: the band's two branches lie within 1 meV of each other. Near the zone-boundary point k = (0, 0.5, 0) they part by 2αk, with a linear coefficient α of 0.15 eV Å across [0 0 1] and next to nothing along it. The spins turn the opposite way to k as k goes round the point, in Dresselhaus's pattern. Their component along any one axis makes up at most 59% of their squared length, with each direction of k weighted by its splitting squared. But the spin–orbit field that splits the branches keeps less to one axis than the spins do, since they follow it more fully along some axes than along others. The field's share, which is the largest α² over the sum of α² along α's three principal axes, is 50%, and counts as the overall share. Rashba's pattern makes up 1% of the spins' squared length, with the same weights.", "The remaining notes are on the crystal's structure and ground state.", "The crystal's relaxation began in space group P2_1 with 16 atoms in the primitive cell, and ended within 0.03 Å of the higher symmetry of space group Pca2_1."]}, "run_times": {"this_property": ["r²SCAN+SOC single point with band energies (16 atoms, 36 k-points, with a search for the band edges over many further k-points): 3.5 min on 16 vCPUs (Intel Xeon)."]}}